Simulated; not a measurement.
{"formula": "Na2In2SiS6", "space_group": "Cc", "property": "relaxed structure and ground state", "method": {"name": "PBE", "program": "VASP 6.6.1", "in_general": "The crystal is relaxed with density functional theory in VASP, a plane-wave PAW code, using PBE, a GGA functional, with spin. DFT starts from a learned potential's guess (PET-MAD or PET-OMat) where that lies near the starting structure, and from the starting structure too where the guess goes far. A few collinear magnetic orders are tried wherever a moment survives, and the relaxation keeps the starting symmetry unless such an order lowers it. All this is at 0 K, for perfectly ordered crystals, without zero-point energy, spin–orbit coupling, a Hubbard U or long-range dispersion forces. VASP gives the energies, forces and stresses, and our own optimiser moves the atoms and the cell, with the stress corrected for the finite cutoff."}, "structure": {"cell": {"a": 12.128, "b": 8.02, "c": 12.462, "beta": 108.07}, "sites": [["Na", "4a", 0, 0.0715, 0], ["Na", "4a", 0.2212, 0.2916, 0.6829], ["In", "4a", 0.0436, 0.4108, 0.3188], ["In", "4a", 0.3633, 0.0499, 0.0183], ["Si", "4a", 0.2987, 0.2131, 0.261], ["S", "4a", 0.0245, 0.2795, 0.4916], ["S", "4a", 0.2258, 0.0051, 0.3222], ["S", "4a", 0.2257, 0.2281, 0.0819], ["S", "4a", 0.2562, 0.4391, 0.3347], ["S", "4a", 0.4226, 0.2053, 0.6352], ["S", "4a", 0.4846, 0.2156, 0.3101]], "relaxed_in": "PBE", "starting_structure": "a measured one from the Crystallography Open Database", "before_relaxation": {"space_group": "Cc", "cell": {"a": 11.983, "b": 7.786, "c": 12.126, "beta": 108.15}, "sites": [["Na", "4a", 0, 0.0696, 0], ["Na", "4a", 0.2175, 0.3169, 0.661], ["In", "4a", 0.0348, 0.4168, 0.3085], ["In", "4a", 0.3516, 0.0585, 0.0054], ["Si", "4a", 0.2909, 0.22, 0.2539], ["S", "4a", 0.0159, 0.2791, 0.4813], ["S", "4a", 0.216, 0.0031, 0.3085], ["S", "4a", 0.2194, 0.2454, 0.0715], ["S", "4a", 0.2478, 0.4441, 0.3333], ["S", "4a", 0.4147, 0.1982, 0.623], ["S", "4a", 0.4765, 0.2237, 0.3024]]}}, "values": {"volume_Å3_per_atom": 26.19, "density_g_per_cm3": 2.86, "formation_energy_eV_per_atom": -0.856, "band_gap_eV": 2.3, "least_direct_gap_eV": 2.3, "magnetic_order": "none"}, "measured": ["Measured at an unlisted temperature: a = 11.983 Å, b = 7.786 Å, c = 12.126 Å and β = 108.15° (Yohannan and Vidyasagar, Journal of Solid State Chemistry, 2016; COD 1561502). The relaxed volume is 7.2% larger. In the measured cell, the relaxed fractional coordinates put every atom within 0.26 Å of its measured place."], "notes_on_the_results": {"notes": ["Relaxed Na₂In₂SiS₆: space group Cc, 22 atoms in the primitive cell, 26.19 Å³ per atom, 2.86 g/cm³", "Neighbours: Na1 has 5 S at 2.81 to 3.04 Å [distorted NaS₅ trigonal bipyramid]. Na2 has 4 S at 2.77 to 2.94 Å [NaS₄ tetrahedron, angles 94 to 121°]. In1 and In2 have 4 S at 2.47 to 2.54 Å [InS₄ tetrahedron, angles 96 to 117°]. Si has 4 S at 2.13 to 2.17 Å [SiS₄ tetrahedron, angles 104 to 115°]. S1 and S5 have 2 In at 2.47 to 2.49 Å (100 to 102° apart) and 2 Na at 2.77 to 2.84 Å. S2, S3 and S6 have 1 Si at 2.13 to 2.15 Å, 1 In at 2.51 to 2.54 Å (Si–S–In 101 to 105°) and 1 Na at 2.88 to 2.94 Å. S4 has 1 Si at 2.17 Å, 1 In at 2.53 Å and 2 Na at 2.81 and 3.04 Å. The shortest In–Si distance is 3.60 Å, Na–Si 3.65 Å, In–In 3.80 Å and Na–In 3.93 Å.", "DFT ends in this structure both from the starting structure and from a learned potential's guess.", "Formation energy: −0.856 eV per atom, from bcc Na (space group Im-3m), tetragonal In (space group I4/mmm), Si (space group Fd-3m) and orthorhombic S₈ (space group Fddd).", "Magnetism: no moments survive from a start with parallel spins.", "Band gap (PBE): 2.30 eV, direct, at Γ."]}, "run_times": {"this_calculation": ["The learned potential PET-MAD, first guess at the structure, which DFT may not use (22 atoms): 13 s on 4 vCPUs (AMD EPYC).", "VASP, PBE single point, 3 runs (22 atoms): from 55 s (15 k-points, spin-polarised, light settings) to 2.1 min (32 k-points) on 32 vCPUs, summing to 4.0 min.", "The learned potential PET-OMat, finite-difference Hessian to precondition DFT's relaxation, 2 runs (22 atoms): 13 to 16 s each on 4 vCPUs (AMD EPYC).", "VASP, PBE relaxation, 2 runs (22 atoms): 3.0 min (15 k-points, 4 steps) and 3.1 min (9 k-points, 6 steps) on 32 vCPUs (AMD EPYC).", "VASP, PBE single point with band energies (22 atoms, 18 k-points, bands at 64 k-points): 4.5 min on 32 vCPUs (Intel Xeon).", "Together these used 7.8 vCPU-hours."]}}